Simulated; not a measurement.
{"formula": "Fr2NaIrF6", "space_group": "Fm-3m", "property": "refractive index and optical absorption", "method": {"name": "r²SCAN with spin–orbit coupling, by independent particles, with the shift that would give HSE06's gap without the coupling, and without excitons, local fields or phonons", "program": "dft", "known_error": "In our tests it missed 15 measured gaps of compounds of Tl, Pb or Bi by 0.4 eV on average, mostly too low, and eight refractive indices were 4% too high."}, "notes": ["Each transition is smeared by 0.1 eV, which limits how well an onset is placed.", "If this gap lies between the filled and the empty d levels of Ir, excitations within that shell can absorb light far below it.", "The onsets share the error of HSE06's gap. We have no test on such crystals, and in our tests on nine compounds of Pd, Pt or Ir without moments, none an oxide, fluoride or chloride, HSE06 missed the measured gap by 0.3 eV on average, either way.", "The remaining notes are on the crystal's structure and ground state.", "Nearly all the compounds of Fr from which the hull is built are copies of like elements' compounds, so a missing competing phase is likelier than usual.", "In our tests on compounds of Rh, Ir, Pd, Pt or Au with oxygen or a halogen, the gap in r²SCAN was typically 30 to 50% narrower than HSE06's, which may itself be too wide.", "With spin–orbit coupling a gap in r²SCAN is usually too narrow, so it needn't be nearer the real one than the gap without."], "structure": {"cell": {"a": 8.887}, "sites": [["Fr", "8c", 0.25, 0.25, 0.25], ["Na", "4a", 0, 0, 0], ["Ir", "4b", 0.5, 0.5, 0.5], ["F", "24e", 0.271, 0, 0]], "relaxed_in": "r²SCAN", "starting_structure": "a guess, made by putting other elements into another crystal's structure, with its cell estimated from like compounds, by learned potentials and a fit to DFT's volumes"}, "values": {"refractive_index_at_long_wavelengths": 1.62, "electronic_permittivity": 2.64, "refractive_index_at_589_nm": 1.64, "abbe_number": 73, "onset_of_direct_absorption_at_1_per_μm_eV": 7.75, "onset_above_band_gap_eV": 3.64, "onset_of_direct_absorption_at_10_per_μm_eV": 8.62, "direct_absorption_at_589_nm_per_μm": 0, "efficiency_of_an_ideal_solar_cell_0.5_μm_thick_by_direct_absorption_percent": 0.0}, "ground_state": {"method": "r²SCAN", "program": "dft", "energy_above_hull_meV_per_atom": 2, "magnetic_order": "none"}, "notes_on_the_results": {"notes": ["Every transition is moved up by 1.62 eV, which without the coupling would make the least direct gap 4.42 eV, as in HSE06. The coupling narrows r²SCAN's least direct gap by 0.31 eV, to 2.50 eV, which the shift makes 4.11 eV. It narrows r²SCAN's band gap by 0.31 eV, and the same change turns the 4.42 eV in HSE06 into 4.11 eV.", "Direct absorption that is under 1 per μm, but can still matter in a thick piece, begins at the least direct gap of 4.11 eV.", "Up to 11 eV, the mean ε₂, smoothed by 0.1 eV, has a peak of 4.5 at 9.6 eV.", "Without the coupling, by the same functional and shift, absorption would reach 1 per μm at 8.06 eV, which is 3.64 eV above its band gap of 4.42 eV; the index at 589 nm would be 1.63; the Abbe number would be 75.2; a film's efficiency would be 0.0%."]}, "run_times": {"this_property": ["HSE06 single point with band energies (10 atoms, 4×4×4 k-mesh, bands at 1 k-point): 9 s on 16 vCPUs (AMD EPYC).", "r²SCAN+SOC single point with band energies (10 atoms, 4×4×4 k-mesh, with a search for the band edges over many further k-points): 49 s on 16 vCPUs (AMD EPYC).", "r²SCAN+SOC single point with independent-particle optics (10 atoms, 5×5×5 k-mesh, 30×30×30 k-mesh for the optics, 82 empty bands): 28 min on 32 vCPUs (Intel Xeon).", "r²SCAN single point with independent-particle optics (10 atoms, 5×5×5 k-mesh, 30×30×30 k-mesh for the optics, 41 empty bands): 3.0 min on 16 vCPUs (Intel Xeon).", "r²SCAN single point with independent-particle optics (10 atoms, 5×5×5 k-mesh, 41 empty bands, k·p interpolation between the k-points): 42 s on 4 vCPUs (AMD EPYC).", "Together these used 16 vCPU-hours."]}}